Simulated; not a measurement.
{"material": "Mo(110) on Nb₂C(01−12) (anti-CdI₂ structure)", "family": "metal films on conducting carbides and nitrides", "design": {"metal": "Mo(110)", "substrate": "Nb2C(01-12)"}, "interface": "Mo(110) on Nb₂C(01−12) (anti-CdI₂ structure)", "metal_structure": "bcc", "model": "A clean film on a clean face, at 0 K. It is strained to a common cell with at least six of its atoms to a layer, and never to a smaller one or a multiple of that, even where the two lattices match, so it usually meets the face at many different sites. The work of adhesion is the work to part them, or twice the metal's surface energy if that is less. The contact angle follows from it by the Young–Dupré equation.", "method": "r²SCAN+rVV10 with PAW at 450 eV, in the DFT code. The learned potential PET-MAD searched for the face's reconstruction and the film's placing, and DFT relaxed the lowest that it found, with the ceramic's lower half held and the film's outer layers rigid. There is no dipole correction. Each material's crystal and surface energy, and an insulator's band edges, were calculated once beforehand, and aren't among this design's timed runs.", "check_against_measurements": {"summary": "The work of adhesion was compared with published wetting, mostly read at second hand (Samsonov 1980, Xiao 1996, Nicholas 1998, Frage 2002, and others). Nearly all is of liquid drops, whose works were divided by 0.78, the median ratio of the liquids' measured tensions to the calculated surface energies. Only six pairs on these crystals were scored, too few for a verdict. Changes between Ag, Cu, Co and Ni on TiN were 0.89 J/m² off, against 1.68 for predicting none. The one change of substrate was 2.7 J/m² off, against a single doubtful angle for Co on ZrN, so the least change is supported only for a change of metal. On TiN and TiC, Ag, Cu, Co and Sn came out 0.5 to 1.2 J/m² too high. Pairs that reacted in the laboratory or were disputed were left out, though some are allowed here, such as Co on TiC. The angle was not scored, and the height is unchecked. Those six are all on the rock salt structure. Two that were found later, Cu on Mo₂C and Ag on Ti₂SnC, were missed by 0.1 and 0.2 J/m². The second was calculated to wet fully, so its value is just twice silver's surface energy. The other structures are unchecked, as are films of Sb, Bi and compounds.", "properties": {"work of adhesion": {"bar": "missed, with an error in a change of 1.30 J/m² where at most 0.45 was allowed, on 4 independent changes where 8 were needed", "least_change_taken_as_resolved": "1.5 J/m²"}}}, "work_of_adhesion_J_per_m2": 4.05, "work_to_part_J_per_m2": 4.05, "work_to_part_before_sides_relax_J_per_m2": 4.58, "work_to_part_by_PET_MAD_J_per_m2": 3.47, "given_back_as_sides_relax_J_per_m2": {"film": 0.37, "ceramic": 0.17}, "contact_angle_degrees": 78, "metal_surface_energy_J_per_m2": 3.37, "ceramic_surface_energy_mean_of_both_faces_J_per_m2": 2.98, "first_layer_above_highest_ceramic_atom_angstrom": 1.93, "first_layer_to_nearest_ceramic_atom": {"Mo–Nb": {"least_angstrom": 2.45, "mean_angstrom": 2.74, "film_atoms": 13, "film_atoms_near_the_least": 9, "near_means_within_angstrom": 0.35}, "Mo–C": {"least_angstrom": 2.21, "mean_angstrom": 3.07, "film_atoms": 13, "film_atoms_near_the_least": 5, "near_means_within_angstrom": 0.35}}, "in_the_top_angstrom_of_a_cell_of_the_bare_face": "2 Nb and 1 C", "area_angstrom2": 92.0, "film_principal_strains": [0.0427, -0.0291], "angle_as_laid_between_film_shortest_in_plane_bond_and_face_shortest_repeat_degrees": 25.2, "k_mesh": [3, 2, 1], "crystals": ["Nb₂C is indexed in P-3m1, with a = 3.127 Å, c = 4.972 Å, as DFT relaxed it. It started from the Materials Project's entry mp-2318, which PET-MAD relaxed first."], "structure_relaxed_by_PET_MAD": {"cell_angstrom": [[3.127, 7.352, 0.0], [-9.381, 7.352, 0.0], [0.0, 0.0, 27.449]], "elements": ["Nb", "Nb", "Nb", "Nb", "C", "C", "C", "C", "Nb", "Nb", "Nb", "Nb", "Nb", "Nb", "Nb", "Nb", "C", "C", "C", "C", "Nb", "Nb", "Nb", "Nb", "Nb", "Nb", "Nb", "Nb", "C", "C", "C", "C", "Nb", "Nb", "Nb", "Nb", "Nb", "Nb", "Nb", "Nb", "C", "C", "C", "C", "Nb", "Nb", "Nb", "Nb", "Nb", "Nb", "Nb", "Nb", "C", "C", "C", "C", "Nb", "Nb", "Nb", "Nb", "Mo", "Mo", "Mo", "Mo", "Mo", "Mo", "Mo", "Mo", "Mo", "Mo", "Mo", "Mo", "Mo", "Mo", "Mo", "Mo", "Mo", "Mo", "Mo", "Mo", "Mo", "Mo", "Mo", "Mo", "Mo", "Mo", "Mo", "Mo", "Mo", "Mo", "Mo", "Mo", "Mo", "Mo", "Mo", "Mo", "Mo", "Mo", "Mo", "Mo", "Mo", "Mo", "Mo", "Mo", "Mo", "Mo", "Mo", "Mo", "Mo", "Mo", "Mo", "Mo"], "positions_angstrom": [[-4.689, 12.781, 5.5], [-4.689, 5.429, 5.5], [1.565, 5.429, 5.5], [-1.562, 5.429, 5.5], [-6.252, 11.296, 5.636], [-3.125, 11.296, 5.636], [0.002, 3.944, 5.636], [-3.125, 3.944, 5.636], [-4.688, 9.859, 6.082], [-1.561, 9.859, 6.082], [-7.815, 9.859, 6.082], [-1.561, 2.507, 6.082], [-6.253, 7.494, 7.195], [-3.126, 7.494, 7.195], [0.0, 0.142, 7.195], [0.0, 7.494, 7.195], [-4.69, 13.334, 7.532], [-4.69, 5.982, 7.532], [1.564, 5.982, 7.532], [-1.563, 5.982, 7.532], [-6.254, 11.84, 7.851], [-3.127, 11.84, 7.851], [0.0, 4.488, 7.851], [-3.127, 4.488, 7.851], [-4.69, 9.488, 9.018], [-1.563, 9.488, 9.018], [-7.817, 9.488, 9.018], [-1.563, 2.136, 9.018], [-6.254, 7.98, 9.327], [-3.127, 7.98, 9.327], [-0.0, 0.628, 9.327], [-0.0, 7.98, 9.327], [-7.812, 6.476, 9.647], [-4.69, 6.466, 9.653], [1.566, 6.472, 9.642], [-1.568, 6.465, 9.654], [-6.258, 11.51, 10.81], [-3.126, 11.449, 10.836], [-0.009, 4.166, 10.951], [-3.112, 4.132, 10.931], [-4.698, 9.956, 11.1], [-1.557, 9.954, 11.135], [-7.811, 9.976, 11.091], [-1.564, 2.6, 11.105], [-6.262, 8.449, 11.481], [-3.13, 8.44, 11.492], [0.027, 1.11, 11.47], [-0.009, 8.433, 11.463], [-4.673, 13.467, 12.754], [-4.747, 6.132, 12.673], [1.607, 6.221, 12.736], [-1.606, 6.142, 12.903], [-6.262, 12.054, 12.949], [-3.144, 11.948, 13.05], [-0.009, 4.71, 13.371], [-3.136, 4.643, 13.204], [-4.755, 10.469, 13.159], [-1.595, 10.44, 13.235], [-7.782, 10.526, 13.154], [-1.481, 2.984, 13.211], [-5.825, 17.997, 15.442], [-6.022, 15.248, 15.034], [-6.189, 12.39, 15.147], [-3.225, 16.874, 15.342], [-8.143, 19.224, 15.353], [-8.42, 16.227, 15.333], [-8.706, 13.407, 15.237], [-10.397, 20.366, 15.224], [-10.698, 17.466, 15.675], [-7.824, 22.086, 15.348], [-3.439, 14.184, 15.191], [-12.994, 18.759, 15.332], [-10.134, 23.13, 15.062], [-4.353, 18.901, 17.484], [-4.606, 16.045, 17.458], [-4.851, 13.283, 17.419], [-5.065, 10.424, 17.443], [-6.76, 20.052, 17.54], [-7.023, 17.149, 17.506], [-7.217, 14.338, 17.431], [-9.179, 21.194, 17.478], [-9.379, 18.358, 17.587], [-9.618, 15.436, 17.552], [-11.567, 22.278, 17.439], [-11.826, 19.544, 17.524], [-12.097, 16.622, 17.544], [-5.684, 18.048, 19.726], [-5.925, 15.22, 19.726], [-6.166, 12.393, 19.726], [-3.279, 16.917, 19.726], [-8.09, 19.179, 19.726], [-8.33, 16.351, 19.726], [-8.571, 13.524, 19.726], [-10.495, 20.31, 19.726], [-10.736, 17.482, 19.726], [-7.849, 22.007, 19.726], [-3.52, 14.089, 19.726], [-13.141, 18.614, 19.726], [-10.255, 23.138, 19.726], [-4.362, 18.896, 21.949], [-4.602, 16.069, 21.949], [-4.843, 13.241, 21.949], [-5.083, 10.413, 21.949], [-6.767, 20.027, 21.949], [-7.007, 17.2, 21.949], [-7.248, 14.372, 21.949], [-9.172, 21.158, 21.949], [-9.413, 18.331, 21.949], [-9.653, 15.503, 21.949], [-11.578, 22.289, 21.949], [-11.818, 19.462, 21.949], [-12.059, 16.634, 21.949]]}, "structure_relaxed_by_DFT": {"cell_angstrom": [[3.127, 7.352, 0.0], [-9.381, 7.352, 0.0], [0.0, 0.0, 27.449]], "elements": ["Nb", "Nb", "Nb", "Nb", "C", "C", "C", "C", "Nb", "Nb", "Nb", "Nb", "Nb", "Nb", "Nb", "Nb", "C", "C", "C", "C", "Nb", "Nb", "Nb", "Nb", "Nb", "Nb", "Nb", "Nb", "C", "C", "C", "C", "Nb", "Nb", "Nb", "Nb", "Nb", "Nb", "Nb", "Nb", "C", "C", "C", "C", "Nb", "Nb", "Nb", "Nb", "Nb", "Nb", "Nb", "Nb", "C", "C", "C", "C", "Nb", "Nb", "Nb", "Nb", "Mo", "Mo", "Mo", "Mo", "Mo", "Mo", "Mo", "Mo", "Mo", "Mo", "Mo", "Mo", "Mo", "Mo", "Mo", "Mo", "Mo", "Mo", "Mo", "Mo", "Mo", "Mo", "Mo", "Mo", "Mo", "Mo", "Mo", "Mo", "Mo", "Mo", "Mo", "Mo", "Mo", "Mo", "Mo", "Mo", "Mo", "Mo", "Mo", "Mo", "Mo", "Mo", "Mo", "Mo", "Mo", "Mo", "Mo", "Mo", "Mo", "Mo", "Mo", "Mo"], "positions_angstrom": [[-4.689, 12.781, 5.5], [-4.689, 5.429, 5.5], [1.565, 5.429, 5.5], [-1.562, 5.429, 5.5], [-6.252, 11.296, 5.636], [-3.125, 11.296, 5.636], [0.002, 3.944, 5.636], [-3.125, 3.944, 5.636], [-4.688, 9.859, 6.082], [-1.561, 9.859, 6.082], [-7.815, 9.859, 6.082], [-1.561, 2.507, 6.082], [-6.253, 7.494, 7.195], [-3.126, 7.494, 7.195], [0.0, 0.142, 7.195], [0.0, 7.494, 7.195], [-4.69, 13.334, 7.532], [-4.69, 5.982, 7.532], [1.564, 5.982, 7.532], [-1.563, 5.982, 7.532], [-6.254, 11.84, 7.851], [-3.127, 11.84, 7.851], [0.0, 4.488, 7.851], [-3.127, 4.488, 7.851], [-4.69, 9.488, 9.018], [-1.563, 9.488, 9.018], [-7.817, 9.488, 9.018], [-1.563, 2.136, 9.018], [-6.254, 7.98, 9.327], [-3.127, 7.98, 9.327], [0.0, 0.628, 9.327], [0.0, 7.98, 9.327], [-7.812, 6.476, 9.636], [-4.692, 6.472, 9.648], [1.566, 6.476, 9.631], [-1.572, 6.469, 9.649], [-6.272, 11.521, 10.79], [-3.134, 11.473, 10.824], [-0.02, 4.168, 10.923], [-3.116, 4.14, 10.92], [-4.708, 9.99, 11.072], [-1.564, 9.963, 11.107], [-7.825, 9.985, 11.069], [-1.568, 2.616, 11.071], [-6.263, 8.469, 11.479], [-3.137, 8.462, 11.473], [0.016, 1.122, 11.458], [-0.016, 8.457, 11.461], [-4.69, 13.503, 12.685], [-4.752, 6.167, 12.626], [1.582, 6.225, 12.678], [-1.618, 6.144, 12.829], [-6.274, 12.089, 12.924], [-3.17, 12.01, 13.001], [-0.001, 4.715, 13.289], [-3.149, 4.672, 13.161], [-4.771, 10.509, 13.127], [-1.627, 10.501, 13.203], [-7.777, 10.539, 13.135], [-1.477, 3.003, 13.189], [-5.808, 17.98, 15.389], [-5.959, 15.251, 14.951], [-6.192, 12.393, 15.114], [-3.201, 16.865, 15.258], [-8.145, 19.226, 15.294], [-8.369, 16.19, 15.224], [-8.712, 13.392, 15.174], [-10.388, 20.407, 15.178], [-10.64, 17.475, 15.592], [-7.814, 22.113, 15.256], [-3.436, 14.191, 15.133], [-12.984, 18.77, 15.268], [-10.146, 23.158, 15.015], [-4.335, 18.907, 17.431], [-4.592, 16.057, 17.412], [-4.834, 13.292, 17.375], [-5.053, 10.437, 17.403], [-6.742, 20.051, 17.474], [-7.0, 17.159, 17.457], [-7.208, 14.349, 17.384], [-9.161, 21.191, 17.42], [-9.371, 18.358, 17.528], [-9.612, 15.444, 17.461], [-11.55, 22.297, 17.4], [-11.805, 19.535, 17.45], [-12.08, 16.651, 17.477], [-5.665, 18.058, 19.647], [-5.906, 15.231, 19.647], [-6.146, 12.403, 19.647], [-3.26, 16.927, 19.647], [-8.071, 19.189, 19.647], [-8.311, 16.362, 19.647], [-8.552, 13.534, 19.647], [-10.476, 20.32, 19.647], [-10.717, 17.493, 19.647], [-7.83, 22.017, 19.647], [-3.501, 14.1, 19.647], [-13.122, 18.624, 19.647], [-10.236, 23.148, 19.647], [-4.342, 18.906, 21.87], [-4.583, 16.079, 21.87], [-4.824, 13.251, 21.87], [-5.064, 10.424, 21.87], [-6.748, 20.038, 21.87], [-6.988, 17.21, 21.87], [-7.229, 14.382, 21.87], [-9.153, 21.169, 21.87], [-9.394, 18.341, 21.87], [-9.634, 15.513, 21.87], [-11.558, 22.3, 21.87], [-11.799, 19.472, 21.87], [-12.04, 16.644, 21.87]]}, "run_times": ["search of a film's placings with PET-MAD (112 atoms): 76 s on 16 vCPUs (AMD EPYC).", "r²SCAN+rVV10 relaxation of a slab, 5 runs (52 to 112 atoms): 41 to 595 s each on 16 vCPUs (AMD EPYC, Intel Xeon)."]}